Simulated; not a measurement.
{"material": "amorphous Mg₀.₉Nb₀.₁O₁.₁₅ on GaN", "family": "amorphous insulators on GaN and silicon carbide", "design": {"channel": "GaN", "host": "Mg", "guest": "Nb", "share": 0.1, "nitrogen": 0}, "what": "one cell of amorphous Mg₀.₉Nb₀.₁O₁.₁₅", "formula": "Mg52Nb6O67", "method": "Quenched from the melt with the learned potential PET-MAD, which also gave the vibrations, and relaxed with its cell in r²SCAN (our DFT code). The gap with vibrations is from one snapshot, so its difference from the gap at rest is noisy. A gap is at Γ. It passes over one filled level for every 20 anions, and up to as many empty ones that are spread over fewer than ten atoms. The optical permittivity is from r²SCAN in VASP.", "check_against_measurements": {"summary": "Barriers for holes were compared with 18 photoemission values from three groups, mostly of simple oxides on GaN. A change of insulator within one group's values was 0.63 eV off, against 1.03 eV for predicting no change, but among the metal oxides alone it was hardly better than predicting no change. Barriers for electrons failed the same check (1.6 eV off, no better than no change), and oxynitrides, the interface's own dipole and the other properties are unchecked.", "properties": {"barrier for holes": {"bar": "missed, with an error in a change of 0.63 eV, where 0.5 was allowed and predicting no change gives 1.03", "least_change_taken_as_resolved": "0.65 eV"}}, "failed": {"barrier for electrons": "an error in a change of 1.63 eV, against a bar of 0.50 and 1.60 for predicting no change"}}, "known_limit": "Against 12 measured cases on GaN and SiC, ten of this method's conduction edges were within about 0.8 eV, as often high as low. MgO's was about 3 eV too low, and that of an oxide of Al and Ti 1.5 eV too high. So a change in the barrier for electrons between insulators was no better than predicting none.", "caveats": ["By our own rule, a cell is partly crystallised if its cations' strongest Bragg peak is over half a perfect crystal's. Glassy ones have 0.15 to 0.4 of it, and some lie between.", "The hybrid's gaps of these glasses can miss those of real films by about 2 eV either way. Silica's is 9.9 eV against a measured 8.9 (Afanas'ev and Stesmans, 2000), and MgO's barriers on GaN are 2.3 eV for holes and 0.1 for electrons, against a measured 1.2 and 2.8 (Supardan and colleagues, 2019)."], "quench_ps": 14.7, "partly_crystallised": false, "density_g_cm3": 3.236, "optical_permittivity_zz": 3.141, "gap_ev": {"r2scan": 3.831, "hse06": 4.839, "dielectric_dependent_pbe0": 6.217, "dielectric_dependent_pbe0_with_vibrations": 5.945}, "cations": {"Mg": {"anions_around": 4.596, "median_bond_angstrom": 2.013}, "Nb": {"anions_around": 5.833, "median_bond_angstrom": 1.96}}, "largest_force_left_ev_angstrom": 0.042, "structure_from_learned_potential": {"lattice_angstrom": [[11.414, 0.0, 0.0], [0.0, 11.414, 0.0], [0.0, 0.0, 11.414]], "sites_fractional": [["O", 0.8872, 0.6638, 0.3635], ["Nb", 0.0341, 0.5069, 0.7317], ["O", 0.6598, 0.7367, 0.115], ["O", 0.5343, 0.2155, 0.6864], ["Mg", 0.8874, 0.4673, 0.0849], ["O", 0.389, 0.6495, 0.2356], ["Mg", 0.2672, 0.6169, 0.3619], ["O", 0.5431, 0.7218, 0.5974], ["Mg", 0.6524, 0.1632, 0.9156], ["O", 0.105, 0.4948, 0.8769], ["O", 0.9229, 0.8497, 0.1961], ["O", 0.1056, 0.0816, 0.3833], ["Mg", 0.6518, 0.3913, 0.1224], ["O", 0.7898, 0.7159, 0.6142], ["Mg", 0.6665, 0.7326, 0.472], ["O", 0.9099, 0.8988, 0.7313], ["Mg", 0.1568, 0.3906, 0.2094], ["Mg", 0.1277, 0.5931, 0.0193], ["Mg", 0.2975, 0.9703, 0.7408], ["Mg", 0.5693, 0.3685, 0.6073], ["Mg", 0.3215, 0.4255, 0.6297], ["Mg", 0.9351, 0.1844, 0.7211], ["Mg", 0.9654, 0.1452, 0.4737], ["Mg", 0.5455, 0.4513, 0.3683], ["Nb", 0.8482, 0.9616, 0.8754], ["Mg", 0.4521, 0.4362, 0.8635], ["Mg", 0.8327, 0.7446, 0.0824], ["O", 0.5119, 0.066, 0.8943], ["Mg", 0.7706, 0.5562, 0.6552], ["O", 0.8339, 0.1311, 0.8506], ["O", 0.6587, 0.2158, 0.091], ["Mg", 0.4435, 0.1098, 0.5705], ["O", 0.96, 0.3093, 0.4217], ["O", 0.5389, 0.7868, 0.8716], ["Mg", 0.6206, 0.6485, 0.9716], ["O", 0.3333, 0.1255, 0.4313], ["Mg", 0.2151, 0.3586, 0.9417], ["Mg", 0.9069, 0.2912, 0.2611], ["O", 0.206, 0.3049, 0.5548], ["O", 0.0265, 0.6784, 0.6961], ["Nb", 0.5049, 0.6593, 0.7402], ["O", 0.0998, 0.2267, 0.8899], ["Mg", 0.4504, 0.939, 0.2463], ["Mg", 0.674, 0.1229, 0.6468], ["O", 0.2725, 0.9793, 0.9121], ["O", 0.7207, 0.5162, 0.016], ["O", 0.8213, 0.1819, 0.5772], ["O", 0.5993, 0.1024, 0.4875], ["O", 0.7246, 0.9968, 0.0023], ["O", 0.1719, 0.5235, 0.6318], ["O", 0.0026, 0.3437, 0.6926], ["Mg", 0.7847, 0.5209, 0.3585], ["Mg", 0.6347, 0.9733, 0.3881], ["O", 0.0095, 0.3461, 0.1337], ["O", 0.2135, 0.7422, 0.0072], ["O", 0.1929, 0.4627, 0.3631], ["O", 0.2937, 0.1303, 0.6904], ["Nb", 0.241, 0.0878, 0.2807], ["O", 0.7285, 0.3947, 0.6957], ["Mg", 0.3035, 0.3209, 0.4102], ["O", 0.7944, 0.1477, 0.307], ["Mg", 0.0466, 0.9251, 0.634], ["Mg", 0.0004, 0.6856, 0.2369], ["Mg", 0.78, 0.8863, 0.6189], ["O", 0.4962, 0.3983, 0.1966], ["Mg", 0.167, 0.8343, 0.3992], ["Mg", 0.3978, 0.0299, 0.018], ["O", 0.3348, 0.2189, 0.9878], ["Mg", 0.0039, 0.9797, 0.1227], ["O", 0.4353, 0.3968, 0.4883], ["O", 0.9202, 0.512, 0.5598], ["O", 0.8543, 0.3512, 0.9402], ["O", 0.7909, 0.4141, 0.2231], ["O", 0.431, 0.8627, 0.0874], ["O", 0.152, 0.062, 0.1362], ["O", 0.8099, 0.7984, 0.9176], ["Mg", 0.0843, 0.4144, 0.4905], ["O", 0.399, 0.0889, 0.1853], ["Mg", 0.3936, 0.5237, 0.1214], ["Mg", 0.8785, 0.7223, 0.7777], ["Mg", 0.8514, 0.3547, 0.5602], ["Mg", 0.4077, 0.1954, 0.8131], ["O", 0.3137, 0.3546, 0.7951], ["O", 0.4753, 0.4984, 0.6999], ["O", 0.9995, 0.9531, 0.9474], ["Mg", 0.4001, 0.2562, 0.1454], ["Mg", 0.2057, 0.7046, 0.6578], ["O", 0.4381, 0.9437, 0.6438], ["Mg", 0.5439, 0.9381, 0.7818], ["O", 0.1559, 0.717, 0.2749], ["O", 0.171, 0.8625, 0.7253], ["Mg", 0.6008, 0.8798, 0.0451], ["O", 0.69, 0.3842, 0.4617], ["O", 0.6005, 0.3418, 0.8988], ["O", 0.5228, 0.8413, 0.3737], ["Mg", 0.709, 0.2175, 0.4345], ["Mg", 0.9471, 0.6809, 0.5296], ["O", 0.4577, 0.5774, 0.9662], ["Mg", 0.5522, 0.7069, 0.2528], ["O", 0.2601, 0.2589, 0.2517], ["O", 0.0157, 0.8432, 0.484], ["Mg", 0.1724, 0.2551, 0.7262], ["O", 0.9009, 0.1179, 0.107], ["O", 0.6538, 0.5923, 0.8042], ["Mg", 0.1993, 0.1337, 0.5386], ["Nb", 0.7393, 0.4339, 0.8646], ["Mg", 0.1921, 0.1148, 0.9747], ["Nb", 0.742, 0.0944, 0.1551], ["Mg", 0.2797, 0.7795, 0.1703], ["O", 0.2378, 0.4665, 0.0783], ["Mg", 0.9675, 0.2392, 0.9985], ["O", 0.05, 0.0985, 0.6227], ["O", 0.8732, 0.5476, 0.801], ["Mg", 0.3788, 0.7439, 0.948], ["Mg", 0.888, 0.8408, 0.3631], ["O", 0.6312, 0.6027, 0.3654], ["O", 0.9643, 0.62, 0.0858], ["O", 0.3479, 0.6956, 0.7695], ["Mg", 0.1482, 0.8623, 0.8986], ["O", 0.7004, 0.978, 0.7367], ["O", 0.2815, 0.919, 0.2951], ["O", 0.274, 0.7376, 0.4978], ["O", 0.6309, 0.9837, 0.213], ["O", 0.7559, 0.8848, 0.4535], ["Mg", 0.422, 0.8245, 0.517]]}, "structure_after_r2scan": {"lattice_angstrom": [[11.387, -0.147, -0.073], [-0.147, 11.623, -0.08], [-0.073, -0.08, 11.221]], "sites_fractional": [["O", 0.8872, 0.6657, 0.362], ["Nb", 0.0311, 0.5078, 0.7321], ["O", 0.6611, 0.7374, 0.1191], ["O", 0.5363, 0.2151, 0.6863], ["Mg", 0.8908, 0.4659, 0.086], ["O", 0.3899, 0.6483, 0.2342], ["Mg", 0.2692, 0.6139, 0.361], ["O", 0.546, 0.7258, 0.5992], ["Mg", 0.6521, 0.1666, 0.9143], ["O", 0.1044, 0.4918, 0.8775], ["O", 0.9292, 0.8466, 0.1956], ["O", 0.1016, 0.0862, 0.3778], ["Mg", 0.6523, 0.3891, 0.1189], ["O", 0.7914, 0.7161, 0.6162], ["Mg", 0.6699, 0.7311, 0.4729], ["O", 0.9111, 0.8991, 0.7321], ["Mg", 0.1572, 0.3867, 0.208], ["Mg", 0.1303, 0.592, 0.0212], ["Mg", 0.2981, 0.9728, 0.7398], ["Mg", 0.5663, 0.3668, 0.6075], ["Mg", 0.3182, 0.4293, 0.6288], ["Mg", 0.9355, 0.1874, 0.7216], ["Mg", 0.9586, 0.1484, 0.4683], ["Mg", 0.5461, 0.4498, 0.3681], ["Nb", 0.8498, 0.9629, 0.8779], ["Mg", 0.451, 0.4386, 0.8637], ["Mg", 0.8341, 0.7397, 0.084], ["O", 0.5101, 0.0697, 0.8924], ["Mg", 0.7672, 0.5583, 0.6549], ["O", 0.8409, 0.1311, 0.8571], ["O", 0.6646, 0.2148, 0.0918], ["Mg", 0.4409, 0.1087, 0.5696], ["O", 0.9591, 0.3109, 0.4234], ["O", 0.541, 0.7877, 0.874], ["Mg", 0.6215, 0.6489, 0.9738], ["O", 0.3309, 0.1306, 0.4311], ["Mg", 0.2122, 0.3573, 0.9412], ["Mg", 0.9045, 0.2945, 0.2612], ["O", 0.204, 0.304, 0.5547], ["O", 0.0284, 0.6767, 0.6998], ["Nb", 0.505, 0.6598, 0.7411], ["O", 0.0951, 0.2253, 0.8845], ["Mg", 0.451, 0.9424, 0.2483], ["Mg", 0.6715, 0.1192, 0.6449], ["O", 0.271, 0.9804, 0.9119], ["O", 0.7231, 0.5213, 0.0182], ["O", 0.8168, 0.1854, 0.5785], ["O", 0.5958, 0.0968, 0.4838], ["O", 0.7213, 0.9957, 0.0002], ["O", 0.1679, 0.5236, 0.6292], ["O", 0.9972, 0.3479, 0.6884], ["Mg", 0.7871, 0.5208, 0.3624], ["Mg", 0.64, 0.9686, 0.3894], ["O", 0.0077, 0.3429, 0.1311], ["O", 0.2139, 0.7412, 0.0049], ["O", 0.1953, 0.4601, 0.3629], ["O", 0.2916, 0.1296, 0.6892], ["Nb", 0.2403, 0.0876, 0.2792], ["O", 0.7231, 0.3996, 0.6963], ["Mg", 0.3017, 0.3194, 0.4097], ["O", 0.7978, 0.148, 0.3101], ["Mg", 0.0465, 0.9299, 0.6333], ["Mg", 0.0029, 0.6867, 0.2371], ["Mg", 0.7783, 0.883, 0.6239], ["O", 0.4966, 0.3978, 0.1939], ["Mg", 0.1734, 0.8284, 0.4016], ["Mg", 0.3983, 0.0285, 0.0181], ["O", 0.3315, 0.2206, 0.9849], ["Mg", 0.0051, 0.9791, 0.1245], ["O", 0.434, 0.3976, 0.4882], ["O", 0.9104, 0.5148, 0.5566], ["O", 0.8494, 0.3514, 0.9401], ["O", 0.7923, 0.4152, 0.2234], ["O", 0.4309, 0.8632, 0.0884], ["O", 0.1538, 0.0614, 0.1318], ["O", 0.8136, 0.8014, 0.9212], ["Mg", 0.0864, 0.4123, 0.4911], ["O", 0.4007, 0.09, 0.1864], ["Mg", 0.395, 0.5217, 0.1217], ["Mg", 0.8824, 0.7237, 0.7811], ["Mg", 0.8493, 0.3558, 0.5613], ["Mg", 0.4077, 0.198, 0.8139], ["O", 0.3123, 0.3555, 0.7937], ["O", 0.4734, 0.501, 0.6993], ["O", 0.0038, 0.9555, 0.9464], ["Mg", 0.399, 0.2547, 0.1442], ["Mg", 0.2054, 0.7062, 0.6581], ["O", 0.4384, 0.9458, 0.6433], ["Mg", 0.5443, 0.9384, 0.785], ["O", 0.1603, 0.7131, 0.2746], ["O", 0.1715, 0.8637, 0.7212], ["Mg", 0.6023, 0.8764, 0.0496], ["O", 0.6858, 0.3796, 0.4595], ["O", 0.5971, 0.3469, 0.9048], ["O", 0.5247, 0.8396, 0.3733], ["Mg", 0.7027, 0.2159, 0.4328], ["Mg", 0.9477, 0.6809, 0.531], ["O", 0.4578, 0.5791, 0.9663], ["Mg", 0.5525, 0.7054, 0.2554], ["O", 0.2586, 0.2568, 0.2483], ["O", 0.0226, 0.84, 0.4844], ["Mg", 0.1733, 0.2542, 0.724], ["O", 0.902, 0.1121, 0.1074], ["O", 0.6535, 0.5957, 0.8048], ["Mg", 0.1947, 0.1351, 0.5356], ["Nb", 0.7382, 0.4378, 0.8664], ["Mg", 0.1888, 0.1139, 0.9685], ["Nb", 0.7431, 0.0934, 0.1544], ["Mg", 0.2825, 0.7783, 0.1708], ["O", 0.2374, 0.4659, 0.0785], ["Mg", 0.9599, 0.2351, 0.9927], ["O", 0.0451, 0.1008, 0.6198], ["O", 0.8727, 0.5501, 0.8035], ["Mg", 0.3793, 0.7418, 0.9484], ["Mg", 0.8929, 0.8399, 0.3644], ["O", 0.6323, 0.6005, 0.3677], ["O", 0.9665, 0.6178, 0.0847], ["O", 0.3482, 0.6951, 0.7693], ["Mg", 0.1492, 0.8614, 0.8981], ["O", 0.7015, 0.9793, 0.738], ["O", 0.2809, 0.9219, 0.2972], ["O", 0.279, 0.7337, 0.4986], ["O", 0.6318, 0.9832, 0.2136], ["O", 0.761, 0.8836, 0.4551], ["Mg", 0.4261, 0.8234, 0.5185]]}, "run_times": ["r²SCAN and HSE06 on the channel's crystal in our DFT code (4 atoms): 11 s on 16 vCPUs (Intel Xeon).", "melt, quench and vibrations of the glass with PET-MAD, 6 runs (125 atoms): 2,268 to 2,381 s each on 4 vCPUs (AMD EPYC).", "r²SCAN relaxation of the glass in our DFT code, 6 runs (125 atoms): 158 to 848 s each on 16 vCPUs (Intel Xeon).", "levels of the glass in our DFT code, once with HSE06 and twice with dielectric-dependent PBE0, 6 runs (125 atoms): 310 to 612 s each on 16 vCPUs (AMD EPYC, Intel Xeon).", "melt and quench of the insulator on the channel with PET-MAD, 10 runs (308 atoms): 789 to 1,964 s each on 16 vCPUs (AMD EPYC, Intel Xeon).", "r²SCAN relaxation of the stack in our DFT code, 10 runs (398 atoms): 282 to 803 s each on 16 vCPUs (AMD EPYC, Intel Xeon)."]}